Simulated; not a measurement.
{"formula": "Al4Sb3As", "space_group": "P-43m", "property": "a dopant's or impurity's charge states, levels and formation energy", "of": {"defect": "Ga on Al's site"}, "series": ["Guests on Al's site in Al4Sb3As (P-43m)", "Ga on Al's site in different crystals"], "results": {"r²SCAN+rVV10": {"method": {"name": "r²SCAN+rVV10 supercell at one k-point, searched from several starting structures in PBEsol, corrected for its size, and set against HSE06's band edges, with the energies of the states that are stable or nearly so from a larger supercell of 96 atoms at four k-points", "program": "VASP 6.6.1 for the supercells and the alignment of the band edges, and our DFT code for the host's permittivities, gap in HSE06 and competing phases, with our own scripts for the search, the relaxations and the size correction", "known_error": "As it's run here, against 16 measured levels of s and p elements on a site (12 in Si or Ge), this method was 0.09 eV off on average, or 7% of the gap (34% at worst), where guessing mid-gap is 31% off. That passed our mark. It gave no value for 2 more. The tests of the method as it's run here weren't blind: the calculation, and our rules for which values count, were refined after results on those cases had been seen, though nothing was fitted to them. Formation energies were checked only for 8 interstitial 3d metals in Si, and were 0.43 eV (16%) from measured ones on average, and mostly too low.", "formation_energies": "They are VASP's, all raised by 0.02 eV, which is our DFT code's difference from it on single points at a charge of 0, each with its own elements. That is because VASP's PAW files here are lighter."}, "values": {"host_band_gap_in_HSE06_eV": 1.42, "stable_charges": [0], "transition_levels": [], "formation_energy_with_fermi_level_at_valence_band_top_eV": {"0": 0.09}, "formation_energy_with_fermi_level_in_mid_gap_eV": 0.09, "growth_for_these_energies": {"favours_the_defect": "most", "chemical_potentials_from_elements_at_0_K_eV": {"Ga": 0.0, "Al": -0.06}, "in_equilibrium_with": ["the phases into which the crystal would decompose, in its place", "solid GaSb from the Materials Project", "solid AlSb from the Materials Project"]}}, "bader_charges": {"method": "Bader's partition of r²SCAN+rVV10's density in our DFT code, on VASP's structures and spins, in units of e. They are usually much smaller than formal charges.", "by_the_cell's_charge": {"0": {"guest": 0.49, "atom_that_it_replaces": 1.91, "nearest_neighbours": [{"element": "Sb", "count": 3, "mean_charge": -1.5, "in_the_perfect_crystal": -1.87}, {"element": "As", "count": 1, "mean_charge": -1.72, "in_the_perfect_crystal": -2.03}]}}}, "second_code": {"method": "Our DFT code repeated the stable states in r²SCAN+rVV10 as single points on VASP's structures and spins, with its own PAW files and its own energies of the elements. It then searched each for a lower electronic state, with the spin free and the atoms held. The structures, the band edges, any change in a larger supercell and any hydrogen-like estimate are taken from the first calculation, so those aren't checked.", "formation_energy_from_the_elements_in_mid_gap": {"VASP_eV": 0.14, "dft_eV": 0.16, "difference_as_percent": 11.4}, "search_by_charge": {"0": "It found no state more than 0.05 eV lower."}}}, "HSE06": {"method": {"name": "HSE06 supercell at one k-point, with the atoms relaxed from where r²SCAN+rVV10 left them after a search in PBEsol, and corrected for its size, with r²SCAN+rVV10's changes of energy in a larger supercell of 96 atoms at four k-points", "program": "Our DFT code, after the semilocal runs in VASP 6.6.1, with our own scripts for the search, the relaxations and the size correction", "known_error": "As it's run here, against 18 measured levels of s and p elements on a site (13 in Si or Ge), this method was 0.08 eV off on average, or 9% of the gap (36% at worst), and mostly too high, where guessing mid-gap is 32% off. That passed our mark. The tests of the method as it's run here weren't blind: the calculation, and our rules for which values count, were refined after results on those cases had been seen, though nothing was fitted to them."}, "values": {"host_band_gap_eV": 1.42, "stable_charges": [0], "transition_levels": []}}, "DD-RSH-CAM": {"method": {"name": "DD-RSH-CAM supercell at one k-point, with the atoms relaxed from where r²SCAN+rVV10 left them after a search in PBEsol, and corrected for its size, with r²SCAN+rVV10's changes of energy in a larger supercell of 96 atoms at four k-points", "program": "Our DFT code, after the semilocal runs in VASP 6.6.1, with our own scripts for the search, the relaxations and the size correction", "known_error": "As it's run here, against 16 measured levels of s and p elements on a site (13 in Si or Ge), this method was 0.10 eV off on average, or 10% of the gap (42% at worst), and mostly too high, where guessing mid-gap is 31% off. That passed our mark. It gave no value for 2 more. The tests of the method as it's run here weren't blind: the calculation, and our rules for which values count, were refined after results on those cases had been seen, though nothing was fitted to them."}, "values": {"host_band_gap_eV": 1.47, "stable_charges": [0], "transition_levels": []}}}, "agreement": "The functionals r²SCAN+rVV10, HSE06 and DD-RSH-CAM agree that this defect stays neutral, with no donor or acceptor level. These results aren't independent: the hybrids start from r²SCAN+rVV10's structures and spins, or from each other's, and try no other charge, and r²SCAN+rVV10 takes HSE06's band edges.", "formation_energy_from_the_elements_in_mid_gap": {"about": "The guest comes from its element at 0 K, and any atom that it replaces returns to its own, so no compound limits their chemical potentials. The Fermi level is in the middle of HSE06's gap, and each method has its own lowest charge there. The elements have r²SCAN's structures and magnetic orders in each method, but for weak moments and moves worth under 0.05 eV, and any change that r²SCAN found in a larger supercell is added in each. Unless it's noted otherwise, the r²SCAN and rev-vdW-DF2 values are VASP's, shifted by our DFT code's difference from it on single points in r²SCAN. The HSE06 value comes from the same code and supercells as its levels, with no dispersion forces. The rev-vdW-DF2 value comes from single points in VASP on r²SCAN's structures and spins, at each charge within 0.5 eV of the lowest in r²SCAN. HSE06's and rev-vdW-DF2's formation energies haven't been checked against measurements.", "r²SCAN+rVV10": {"program": "VASP, shifted towards our DFT code", "charge": 0, "energy_eV": 0.16}, "HSE06": {"program": "our DFT code", "charge": 0, "energy_eV": 0.15, "by_charge_with_fermi_level_at_valence_band_top_eV": {"0": 0.15}}, "rev-vdW-DF2": {"program": "VASP, shifted towards our DFT code", "charge": 0, "energy_eV": 0.18}, "agreement": {"on_the_sign": "they agree", "spread_eV": 0.03, "spread_as_percent_of_the_mean_size": 18}}, "explaining_quantities": {"about": "These are for the first supercell, and the charges that came out stable, except those whose energy is only an estimate. Each functional relaxes from the last one's structure, and stops once it's predicted to gain under 8 meV more (16 in r²SCAN, after its first step), so distances may be a few hundredths of an Å off its own minimum, or still the last one's. One k-point can split bonds that should be equal, by as much as 6% for a soft centre in a narrow gap, and so a splitting of that size doesn't show a real distortion. A guest's move off its site may be false too. Orbitals are Kohn–Sham ones at the supercell's one k-point, which misses the band edges, and count from that functional's own valence-band top with no correction for the cell's charge, so they aren't transition levels. The nearest atoms needn't all be bonded.", "host_band_edges_on_r²SCAN+rVV10's_structure_with_the_mean_potentials_aligned": {"r²SCAN+rVV10": {"valence_band_top_eV": 0.0, "conduction_band_bottom_eV": 1.13}, "HSE06": {"valence_band_top_eV": -0.26, "conduction_band_bottom_eV": 1.17}}, "host_static_permittivity_in_r²SCAN_principal_values": [11.3, 11.3, 11.3], "r²SCAN+rVV10": {"moments_and_shares": "within VASP's atomic spheres", "nearest_atoms_of_the_replaced_atom_Å": {"As": [2.51], "Sb": [2.65, 2.65, 2.65]}, "by_charge": {"0": {"no_atom_moved_in_this_functional": true, "nearest_atoms_Å": {"As": [2.52], "Sb": [2.64, 2.64, 2.64]}, "guest_off_its_site_Å": 0.03, "largest_move_of_a_host_atom_Å": 0.02, "the_cell's_moment_μB": 0, "highest_filled_orbital": {"eV": -0.48, "percent_on_the_guest": 1}, "lowest_empty_orbital": {"eV": 1.61, "percent_on_the_guest": 12}}}}, "HSE06": {"moments_and_shares": "Hirshfeld's and Voronoi's, in our DFT code", "nearest_atoms_of_the_replaced_atom_Å": {"As": [2.51], "Sb": [2.65, 2.65, 2.65]}, "by_charge": {"0": {"no_atom_moved_in_this_functional": true, "nearest_atoms_Å": {"As": [2.52], "Sb": [2.63, 2.63, 2.64]}, "guest_off_its_site_Å": 0.03, "largest_move_of_a_host_atom_Å": 0.02, "the_cell's_moment_μB": 0, "highest_filled_orbital": {"eV": -0.52, "percent_on_the_guest": 1}, "lowest_empty_orbital": {"eV": 1.95, "percent_on_the_guest": 4}}}}, "DD-RSH-CAM": {"moments_and_shares": "Hirshfeld's and Voronoi's, in our DFT code", "nearest_atoms_of_the_replaced_atom_Å": {"As": [2.51], "Sb": [2.65, 2.65, 2.65]}, "by_charge": {"0": {"no_atom_moved_in_this_functional": true, "nearest_atoms_Å": {"As": [2.52], "Sb": [2.64, 2.63, 2.64]}, "guest_off_its_site_Å": 0.03, "largest_move_of_a_host_atom_Å": 0.02, "the_cell's_moment_μB": 0, "highest_filled_orbital": {"eV": -0.52, "percent_on_the_guest": 1}, "lowest_empty_orbital": {"eV": 2.01, "percent_on_the_guest": 3}}}}}, "structure": {"host": {"relaxed_in": "r²SCAN+rVV10", "relaxed_by": "our DFT code", "cell": {"a": 6.035}, "sites": [["Al", "4e", 0.2401, 0.2401, 0.2401], ["Sb", "3c", 0, 0.5, 0.5], ["As", "1a", 0, 0, 0]], "starting_structure": "an ordered model of a disordered alloy, made by putting other elements into a structure from the Materials Project or the Crystallography Open Database and relaxing it with the learned potential PET-OMat"}, "defect_in_r²SCAN+rVV10": {"supercell_vectors_Å": [[-6.035, -6.035, 6.035], [-6.035, 6.035, 6.035], [-6.035, 0.0, -12.07]], "the_16_nearest_atoms_from_the_guest_by_charge_Å": {"0": [["As", -1.45, -1.46, -1.45], ["Sb", -1.47, 1.55, 1.55], ["Sb", 1.55, 1.54, -1.47], ["Sb", 1.55, -1.47, 1.55], ["Al", -2.91, -0.02, -2.91], ["Al", -2.9, -2.91, -0.02], ["Al", -0.02, -2.91, -2.9], ["Al", -0.02, 3.12, -2.91], ["Al", -2.91, 3.12, -0.03], ["Al", -2.91, -0.03, 3.12], ["Al", 3.12, -0.03, -2.91], ["Al", -0.02, -2.92, 3.12], ["Al", 3.12, -2.92, -0.03], ["Al", -0.02, 3.12, 3.12], ["Al", 3.12, 3.11, -0.02], ["Al", 3.12, -0.02, 3.12]]}}}, "notes": {"on all the methods": ["Charges from +2 to −2 were calculated, in a supercell of 48 atoms whose images lie 10.5 Å apart. There, at one mean-value k-point, away from Γ, VASP relaxed 22 defect structures with PBEsol, and then, with r²SCAN+rVV10, the best at each charge that the defect held. A relaxation stops, often at its first step in the second functional, once it is predicted to gain under 4 meV more in the first or 8 meV in the second (16 after its first step), and that gain is counted. One that runs out of steps may have up to 50 meV left. The size correction (after Kumagai and Oba) uses a static permittivity of 11.3. Of the structures in PBEsol, 4 began from random distortions, at a charge of 0. Where PBEsol left other forms near the best there, the lowest few were relaxed in r²SCAN+rVV10 too. That stage found no clearly lower state that is counted.", "An electron that might trap itself beside it wasn't sought.", "Only the nearest neighbours are listed, so longer bonds may be left out.", "Every value leaves out spin–orbit coupling, which in r²SCAN+rVV10 narrows the host's gap by 0.18 eV (16%).", "The host was relaxed with its symmetry kept. On a coarser k-mesh that both codes took, VASP's gap with the supercell's PAW files differs from our DFT code's in HSE06 by +0.018 eV (+1.3%), and in DD-RSH-CAM by +0.088 eV (+6.0%). The conduction-band bottom is set by our DFT code's gap, so depths below it from VASP's cells would change by as much against VASP's own.", "DD-RSH-CAM's share of exact exchange comes from the electronic permittivity in r²SCAN, and wasn't made self-consistent. Fitted to the screening in the random-phase approximation on r²SCAN's bands, its inverse range is 1.16 Å⁻¹.", "The search can still miss a lower structure. In 91 settled defects of a random sample, twelve further random starting structures at each charge that they held lowered the least energy at some Fermi level by over 0.1 eV in 11, in r²SCAN's first supercell. The median of those falls was 0.4 eV (17% of the gap), and the largest 1.9 eV. Counting unstable charges too, 27 of 424 states fell by over 0.1 eV. This record's values include no such further random structures.", "To scale any error here, 0.1 eV is 7% of this crystal's gap in HSE06. The tests and other runs of ours that the methods' notes cite mostly used earlier builds of the programs."], "on r²SCAN+rVV10": ["Aligned by the mean electrostatic potential, HSE06's valence-band top lies 0.26 eV below r²SCAN+rVV10's, and its conduction-band bottom 0.04 eV above r²SCAN+rVV10's, whose gap is 1.13 eV with the supercell's settings. Unless it is said below, a deep level stays put while those edges move, so its depth changes by that edge's shift.", "With r²SCAN+rVV10, VASP also relaxed the states that are stable or nearly so in a larger supercell, of 96 atoms whose images lie 14.8 Å apart, and corrected them likewise. That changed their energies by +0.01 eV at 0. In that cell they and the perfect crystal were last relaxed with four k-points in place of one, which by itself changed their energies by up to 0.01 eV. The results include those changes, while the structures are the first cell's. Any other charge takes the change of the nearest one that was repeated. Counting from the valence-band top, the first cell alone gave no level in the gap.", "The defect is neutral at every Fermi level, with no level in the gap.", "At a charge of 0, it has 1 As at 2.52 Å and 3 Sb at 2.64 Å, where Al had 1 As at 2.51 Å and 3 Sb at 2.65 Å.", "These energies put the crystal 26 meV per atom above its competing phases of other formulas, which is within the functional's error, so it is taken as level with them, which narrows the chemical potentials' range or fixes them.", "The chemical potentials rest on energies at 0 K in r²SCAN+rVV10, by our DFT code, of the elements, the host and any competing phases, each relaxed within its symmetry and searched for lower magnetic states in small cells. Those phases were picked from lists of known and predicted crystals by earlier calculations and learned potentials' estimates, so one may have been missed. Unmeasured cells that seem to be only the host with a little of the guest weren't counted.", "The formation energy depends only on the difference between the two chemical potentials, and other pairs may give the same."], "on HSE06": ["Our DFT code then relaxed the perfect cell and one of the defect's structures in HSE06, on the same lattice but without dispersion forces. The perfect cell's atoms moved by up to 0.01 Å, which gained 0.00 eV, and the defect's structures were given the same moves beforehand. The valence-band top and the gap of 1.42 eV are HSE06's by our DFT code for the crystal's own cell, whose atoms were relaxed likewise, but on a k-mesh and with its symmetry kept. That hardly changed the gap.", "At each structure's end our DFT code searched for a lower electronic state, with the net spin free. The atoms were held in that search, so it can miss a state that is lower only once they have moved. For the states that count it found none more than 0.03 eV lower.", "With r²SCAN+rVV10, VASP also relaxed the states that are stable or nearly so in a larger supercell, of 96 atoms whose images lie 14.8 Å apart, and corrected them likewise. That changed their energies by +0.01 eV at 0. In that cell they and the perfect crystal were last relaxed with four k-points in place of one, which by itself changed their energies by up to 0.01 eV. HSE06 wasn't run in that cell, and its energies at those charges are given the same changes. Any other charge takes the change of the nearest one that was repeated.", "The defect is neutral at every Fermi level, with no level found in the gap. No positive state was found to be stable in the gap. No negative state was found to be stable in the gap.", "Counting from the valence-band top, the study from r²SCAN+rVV10's energies, in the same gap, has no level in the gap.", "At a charge of 0, it has 1 As at 2.52 Å and 3 Sb at 2.63 Å, where Al had 1 As at 2.52 Å and 3 Sb at 2.65 Å.", "The defect's own relaxation in HSE06 gained 0.00 eV at 0."], "on DD-RSH-CAM": ["Our DFT code then relaxed the perfect cell and one of the defect's structures in DD-RSH-CAM, on the same lattice but without dispersion forces. The perfect cell's atoms hardly moved. The valence-band top and the gap of 1.47 eV are DD-RSH-CAM's by our DFT code for the crystal's own cell, whose atoms were relaxed likewise, but on a k-mesh and with its symmetry kept. That hardly changed the gap. DD-RSH-CAM's share of exact exchange falls from 100% at short range to 10% at long range, which is the inverse of the crystal's electronic permittivity, and is half way between at 0.4 Å.", "At each structure's end our DFT code searched for a lower electronic state, with the net spin free. The atoms were held in that search, so it can miss a state that is lower only once they have moved. For the states that count it found none more than 0.03 eV lower.", "With r²SCAN+rVV10, VASP also relaxed the states that are stable or nearly so in a larger supercell, of 96 atoms whose images lie 14.8 Å apart, and corrected them likewise. That changed their energies by +0.01 eV at 0. In that cell they and the perfect crystal were last relaxed with four k-points in place of one, which by itself changed their energies by up to 0.01 eV. DD-RSH-CAM wasn't run in that cell, and its energies at those charges are given the same changes. Any other charge takes the change of the nearest one that was repeated.", "The defect is neutral at every Fermi level, with no level found in the gap. No positive state was found to be stable in the gap. No negative state was found to be stable in the gap.", "Counting from the valence-band top, the study from r²SCAN+rVV10's energies, in HSE06's gap of 1.4 eV, has no level in the gap.", "At a charge of 0, it has 1 As at 2.52 Å and 3 Sb at 2.64 Å, where Al had 1 As at 2.51 Å and 3 Sb at 2.65 Å.", "The defect's own relaxation in DD-RSH-CAM gained 0.00 eV at 0."]}, "run_times": ["HSE06 single point, with a search for lower states, in our DFT code (48 atoms): 87 s on 8 vCPUs (AMD EPYC).", "HSE06 relaxation, with a search for lower states, in our DFT code (48 atoms): 15 s on one H200.", "HSE06 band edges of the host in our DFT code (8 atoms): 7 s on 16 vCPUs (AMD EPYC).", "HSE06 relaxation of the host's own cell in our DFT code (8 atoms): 12 s on 8 vCPUs (Intel Xeon).", "HSE06 band edges of the host in our DFT code (8 atoms): 7 s on 8 vCPUs (AMD EPYC).", "HSE06 relaxation, with a search for lower states, in our DFT code (48 atoms): 261 s on 8 vCPUs (Intel Xeon).", "DD-RSH-CAM single point, with a search for lower states, in our DFT code (48 atoms): 124 s on 8 vCPUs (AMD EPYC).", "DD-RSH-CAM relaxation, with a search for lower states, in our DFT code, 2 runs (48 atoms): 78 to 552 s each on 8 vCPUs (AMD EPYC, Intel Xeon).", "DD-RSH-CAM band edges of the host in our DFT code (8 atoms): 8 s on 16 vCPUs (AMD EPYC).", "DD-RSH-CAM relaxation of the host's own cell in our DFT code (8 atoms): 22 s on 8 vCPUs (Intel Xeon).", "DD-RSH-CAM band edges of the host in our DFT code (8 atoms): 44 s on 8 vCPUs (Intel Xeon).", "HSE06 single point of a reference in our DFT code, 2 runs (1 to 4 atoms): 11 to 23 s each on 8 vCPUs (AMD EPYC).", "r²SCAN+rVV10 single point, with a search for lower states, in our DFT code, 2 runs (48 atoms): 77 to 94 s each on 8 vCPUs (Intel Xeon).", "r²SCAN+rVV10 single point of a reference in our DFT code, 2 runs (1 to 4 atoms): 3 to 4 s each on 8 vCPUs (AMD EPYC)."]}